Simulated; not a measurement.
{"formula": "HfSe2", "space_group": "P-3m1", "property": "shifts of the vibrations at Γ with pressure", "method": {"name": "harmonic modes at Γ, from force constants by displacements in r²SCAN+rVV10, in cells with 2% less and more volume, with the shape and atoms relaxed", "program": "The DFT code, with our own scripts for the modes and their slopes", "known_error": "In our tests on 14 insulators without moments, half of 62 measured slopes, all under 10 cm⁻¹ per GPa, were met within 0.4, and nine in ten within 1.1."}, "notes": ["A Grüneisen parameter is −d ln ν/d ln V, and a slope is that times the frequency over the bulk modulus, both at zero pressure and 0 K.", "In our tests, two codes' Grüneisen parameters differed by up to 0.15 for lines above 170 cm⁻¹, and mostly by up to 0.4 for those from 90 to 150, and none under 90 was compared. For a line near 90 cm⁻¹ that pressure softens fast, they were −5.9 and −4.4.", "Polar modes are taken at their transverse frequencies.", "The values leave out spin–orbit coupling.", "The remaining notes are on the crystal's structure and ground state.", "With spin–orbit coupling a gap in r²SCAN+rVV10 is usually too narrow, so it needn't be nearer the real one than the gap without."], "caution": "The crystal's structure or ground state is in some doubt; see the notes after the results.", "structure": {"cell": {"a": 3.752, "c": 6.207}, "sites": [["Hf", "1a", 0, 0, 0], ["Se", "2d", "1/3", "2/3", 0.2511]], "relaxed_in": "r²SCAN+rVV10", "starting_structure": "a calculated one from the Materials Project"}, "values": {"highest_mode_slope_cm-1_per_GPa": 2.4, "highest_mode_gruneisen_parameter": 0.31, "least_gruneisen_parameter_of_modes_from_50_cm-1": 0.31, "modes": [{"frequency_cm-1": 105, "symmetry": "Eu", "allowed_in": "infrared", "gruneisen_parameter": 0.8, "slope_cm-1_per_GPa": 2.8, "kinetic_energy_and_motion": "Se 53%, Hf 47%; stretches Hf–Se"}, {"frequency_cm-1": 153, "symmetry": "Eg", "allowed_in": "Raman", "gruneisen_parameter": 0.4, "slope_cm-1_per_GPa": 2.1, "kinetic_energy_and_motion": "Se 100%"}, {"frequency_cm-1": 203, "symmetry": "A1g", "allowed_in": "Raman", "gruneisen_parameter": 0.65, "slope_cm-1_per_GPa": 4.6, "kinetic_energy_and_motion": "Se 100%"}, {"frequency_cm-1": 221, "symmetry": "A2u", "allowed_in": "infrared", "gruneisen_parameter": 0.31, "slope_cm-1_per_GPa": 2.4, "kinetic_energy_and_motion": "Se 53%, Hf 47%; stretches Hf–Se"}], "bulk_modulus_GPa": 29, "percent_change_of_axes_for_1_percent_of_volume": {"a": 0.14, "c": 0.71}}, "ground_state": {"method": "r²SCAN+rVV10", "program": "dft", "energy_above_hull_meV_per_atom": 0, "magnetic_order": "none"}, "notes_on_the_results": {"notes": ["A separate calculation of its harmonic spectrum, by frozen waves, found no imaginary mode at its own wavevectors.", "The remaining notes are on the crystal's structure and ground state.", "At its size, the gap in r²SCAN+rVV10 is typically 20 to 40% too narrow, by our tests, and can be under half the real one."]}, "run_times": {"this_property": ["r²SCAN+rVV10 relaxation in a fixed cell, 5 runs (3 atoms, 600 k-points): from 13 s (1 step) to 53 s (5 steps) on 4 vCPUs (Intel Xeon), summing to 2.6 min.", "r²SCAN+rVV10 finite-difference Γ-point phonons with their ground state, 3 runs (3 atoms, 243 k-points): 27 to 30 s each on 4 vCPUs (AMD EPYC), summing to 85 s.", "Together these used 16 vCPU-minutes."]}}